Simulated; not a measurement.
{"formula": "SrBi2S4", "space_group": "Cmcm", "property": "Bader charges", "method": {"name": "r²SCAN+rVV10, with Bader's analysis of the density", "program": "our DFT code", "known_error": "In our tests on over 100 crystals, our DFT code's and VASP's mean charges of an element differed by 0.01 e in the median, and by about 0.3 e at most, in perchlorates, where our DFT code's match a calculation with all the electrons."}, "notes": ["Sites are numbered by element in the order of the structure's list, and are given only where an element's atoms differ by 0.05 e or more.", "A Bader charge is not an oxidation state: in a salt it's usually smaller, and in an alloy it also counts how the atoms share the space.", "Our own script averages the atoms' charges, and gives any maximum of the density on a bond between two like atoms of a non-metal or metalloid to those atoms.", "The values leave out spin–orbit coupling.", "The remaining notes are on the crystal's structure and ground state.", "The ground state's two gaps alone don't show whether spin–orbit coupling has inverted the bands.", "Without spin–orbit coupling, the gap in r²SCAN+rVV10 of a compound of Pb, Bi or Po can be far wider than the real one, as it is in PbTe and Bi₂Te₃.", "With spin–orbit coupling a gap in r²SCAN+rVV10 is usually too narrow, unless the bands are inverted, so it needn't be nearer the real one than the gap without."], "caution": "The crystal's structure or ground state is in some doubt; see the notes after the results.", "values": {"mean_charges_e": {"Sr": 1.56, "Bi": 1.4, "S": -1.09}, "charges_of_unlike_sites_e": {"S1": -1.06, "S2": -1.14, "S3": -1.08}, "mean_basin_volumes_Å3": {"Sr": 19.2, "Bi": 21.6, "S": 29.9}}, "structure": {"cell": {"a": 4.02, "b": 13.28, "c": 13.633}, "sites": [["Sr", "4c", 0, 0.114, 0.25], ["Bi", "8f", 0, 0.3662, 0.0719], ["S", "4a", 0, 0, 0], ["S", "4c", 0, 0.4552, 0.25], ["S", "8f", 0, 0.272, 0.6184]], "relaxed_in": "r²SCAN+rVV10", "starting_structure": "a calculated one from the Alexandria database"}, "ground_state": {"method": "r²SCAN+rVV10", "program": "our DFT code", "energy_above_hull_meV_per_atom": 21, "magnetic_order": "none"}, "notes_on_the_results": {"notes": ["The remaining notes are on the crystal's structure and ground state.", "Another structure of this formula, one built by analogy with a form of PbBi₂S₄, in space group Pnma, lies 20 meV per atom below the crystal."]}, "run_times": {"this_property": ["Our DFT code, r²SCAN+rVV10 single point with Bader charges (14 atoms, 108 k-points): 36 s on 4 vCPUs (AMD EPYC)."]}}